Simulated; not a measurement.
{"material": "amorphous Ta₂O₅ on GaAs", "family": "amorphous insulators on silicon, germanium and other cubic channels", "design": {"channel": "GaAs", "host": "Ta", "guest": null, "share": 0.3, "nitrogen": 0}, "what": "band alignment of amorphous Ta₂O₅ and GaAs(001), as the mean of 10 stacks", "method": "A stack is periodic, with two abrupt interfaces on GaAs(001), and has no native oxide, interlayer, hydrogen or fixed charge. Both of the channel's faces end in Ga. The insulator has just enough extra anions to take the electrons of the faces' cut bonds. The insulator was melted and quenched between the faces by the learned potential PET-MAD, with every mass set to 25 u, under restraints that keep the channel whole, its back bonds free of anions, the anions apart and the film unpolarised. Then r²SCAN relaxed it for up to about eight steps at one k-point, with the channel's inner planes held, and lined up the two sides by the potentials at their atoms. The insulator's edges are medians over 6 cells of the glass alone, which PET-MAD quenched and r²SCAN relaxed. They are from PBE0 with 1/ε∞ of exact exchange, in one snapshot of PET-MAD's zero-point and 300 K vibrations. The channel's edges are HSE06's at r²SCAN's lattice, with the valence edge raised as spin–orbit coupling raises r²SCAN's. The code is our DFT code, but for the channel's lattice and spin–orbit shift and the glass's ε∞, which are VASP's. The optical permittivity is from r²SCAN in VASP.", "check_against_measurements": {"summary": "This method failed its check, against internal photoemission from one group on 12 channels and photoemission from seven groups on silicon. Between channels, a change in the insulator's conduction edge over the channel's valence edge was 0.68 eV off (root mean square), where 0.5 was allowed and predicting no change gives 0.70. A change of insulator was 0.69 eV off for electrons, against 0.64, and 0.87 for holes, against 0.92. Without silica, both were about twice as far off as predicting no change. Against internal photoemission, the conduction edges of insulators other than silica lay 0.5 eV too low on silicon, on average, and 0.5 eV too high on germanium. Barriers for holes were 0.7 eV too high on average, and Al₂O₃'s and HfO₂'s on silicon 0.9 to 2.3 eV too high. Nine of the alloy channels weren't compared, SiGe among them. The channel's gap, which the barrier for electrons subtracts, is unchecked, as are the density, the permittivity and the bonds.", "properties": {}}, "caveats": ["The potential feels no long-range field, and it sets where the ions near the interface end up, and so the interface's dipole. Melting eight pairs again in r²SCAN moved their mean barriers by up to 0.7 eV, and the standard errors leave that out.", "A stack has a gap if r²SCAN gives it over 0.3 eV at its one k-point. The others are averaged in, and the mean is unsound if they are the majority.", "By our own rule, a cell is partly crystallised if its cations' strongest Bragg peak is over half a perfect crystal's. Glassy ones have 0.15 to 0.4 of it, and some lie between.", "The hybrid's gaps of these glasses can miss those of real films by about 2 eV either way. Silica's is 9.9 eV against a measured 8.9 (Afanas'ev and Stesmans, 2000)."], "percent_of_stacks_with_a_gap": 90.0, "channel_gap_ev": 1.231, "values": {"electron_barrier_ev": 1.08, "hole_barrier_ev": 3.368, "insulator_gap_ev": 5.679, "density_g_cm3": 6.855, "optical_permittivity": 3.909}, "standard_errors_of_sampling": {"electron_barrier_ev": 0.095, "hole_barrier_ev": 0.102, "insulator_gap_ev": 0.109, "density_g_cm3": 0.17, "optical_permittivity": 0.118}, "standard_deviation_between_stacks_ev": 0.254, "with_the_glass_edges_from": {"r2scan": {"electron_barrier_ev": 0.359, "hole_barrier_ev": 2.422}, "hse06": {"electron_barrier_ev": 0.737, "hole_barrier_ev": 3.099}, "dielectric_dependent_pbe0_at_rest": {"electron_barrier_ev": 1.122, "hole_barrier_ev": 3.527}}, "partly_crystallised_but_counted_with_the_rest": {"stacks": "0 of 10", "cells_of_the_glass": "0 of 6"}, "definitions": "The barrier for holes is the channel's valence edge less the insulator's, and that for electrons is the insulator's conduction edge less the channel's. By our own rule, the glass's valence edge passes over one filled level for every 20 anions, which in oxides usually puts it 0.2 to 0.7 eV under the highest, and with nitrogen can put it further. Its conduction edge passes over up to as many empty levels that are spread over fewer than ten atoms.", "run_times": ["r²SCAN and HSE06 on the channel's crystal in our DFT code (8 atoms): 46 s on 16 vCPUs (Intel Xeon).", "melt, quench and vibrations of the glass with PET-MAD, 6 runs (98 atoms): 900 to 1,981 s each on 4 vCPUs (AMD EPYC, Intel Xeon).", "r²SCAN relaxation of the glass in our DFT code, 6 runs (98 atoms): 135 to 507 s each on 16 vCPUs (AMD EPYC, Intel Xeon).", "levels of the glass in our DFT code, once with HSE06 and twice with dielectric-dependent PBE0, 6 runs (98 atoms): 205 to 414 s each on 16 vCPUs (AMD EPYC).", "melt and quench of the insulator on the channel with PET-MAD, 10 runs (226 atoms): 591 to 1,848 s each on 16 vCPUs (AMD EPYC, Intel Xeon).", "r²SCAN relaxation of the stack in our DFT code, 10 runs (226 atoms): 220 to 1,023 s each on 16 vCPUs (AMD EPYC, Intel Xeon)."]}